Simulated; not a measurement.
{"formula": "CaSc5Se6", "space_group": "C2/m", "property": "Bader charges", "method": {"name": "r²SCAN, with Bader's analysis of the density", "program": "our DFT code", "known_error": "In our tests on over 100 crystals, our DFT code's and VASP's mean charges of an element differed by 0.01 e in the median, and by about 0.3 e at most, in perchlorates, where our DFT code's match a calculation with all the electrons."}, "notes": ["Sites are numbered by element in the order of the structure's list, and are given only where an element's atoms differ by 0.05 e or more.", "A Bader charge is not an oxidation state: in a salt it's usually smaller, and in an alloy it also counts how the atoms share the space.", "Our own script averages the atoms' charges, and gives any maximum of the density on a bond between two like atoms of a non-metal or metalloid to those atoms.", "Electrons between the atoms, as in an electride, count as an atom's unless the density has a maximum there."], "structure": {"cell": {"a": 6.76, "b": 11.714, "c": 6.784, "beta": 109.5}, "sites": [["Ca", "2a", 0, 0, 0], ["Sc", "2d", 0, 0.5, 0.5], ["Sc", "4g", 0, 0.3345, 0], ["Sc", "4h", 0, 0.1594, 0.5], ["Se", "4i", 0.258, 0, 0.7487], ["Se", "8j", 0.2434, 0.3284, 0.7427]], "relaxed_in": "r²SCAN", "starting_structure": "a calculated one from the Alexandria database"}, "values": {"mean_charges_e": {"Ca": 1.39, "Sc": 1.59, "Se": -1.56}, "charges_of_unlike_sites_e": {"Se1": -1.59, "Se2": -1.54}, "mean_basin_volumes_Å3": {"Ca": 12.7, "Sc": 11.8, "Se": 30.3}}, "ground_state": {"method": "r²SCAN", "program": "our DFT code", "energy_above_hull_meV_per_atom": 51, "magnetic_order": "none"}, "run_times": {"this_property": ["Our DFT code, r²SCAN single point with Bader charges (12 atoms, 360 k-points): 15 s on 16 vCPUs (AMD EPYC)."]}}